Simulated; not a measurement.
{"formula": "Nb2FeB2", "space_group": "Immm", "property": "plasma frequency and Fermi velocity", "method": {"name": "r²SCAN", "program": "The DFT code and BoltzTraP2 26.3.1", "known_error": "In our tests on 28 metals, its plasma frequencies missed the measured ones by 13% in the median and were mostly too high, most of all in the magnets Fe and FeSn, at 1.7 and 2.6 times the measured."}, "notes": ["BoltzTraP2 interpolated the bands from 1586 irreducible k-points. The sums over the Fermi surface are at 300 K, without spin–orbit coupling. The plasma frequency is Drude's, unscreened. All electrons are taken to have one mean free path λ, which isn't calculated. Correlations that make electrons heavier are left out.", "These are the figures of the magnetic order that is given, and can change much with that order.", "The remaining notes are on the crystal's structure and ground state.", "r²SCAN puts the magnetic metals Cr, Fe and Co too low in energy beside many of their compounds, so one that has been made can seem unstable, most of all where that element is among its competing phases.", "r²SCAN can give a metal moments that are too large, or that the real one lacks, and can choose the wrong order."], "caution": "The crystal's structure or ground state is in some doubt; see the notes after the results.", "structure": {"cell": {"a": 3.255, "b": 4.777, "c": 7.29}, "sites": [["Nb", "4i", 0, 0, 0.2899], ["Fe", "2b", 0, 0.5, 0.5], ["B", "4g", 0, 0.3097, 0]], "relaxed_in": "r²SCAN", "starting_structure": "a calculated one from the Alexandria database"}, "values": {"plasma_frequency_eV": 4.17, "rms_fermi_velocity_1e5_m_per_s": 4.77, "resistivity_times_mean_free_path_1e-16_ohm_m2": 14.1, "lowest_plasma_frequency_eV": 4.01, "highest_plasma_frequency_eV": 4.42, "resistivity_times_mean_free_path_along_best_axis_1e-16_ohm_m2": 12.6, "resistivity_times_mean_free_path_along_worst_axis_1e-16_ohm_m2": 15.1, "spin_polarisation_of_current_percent": 20}, "ground_state": {"method": "r²SCAN", "program": "dft", "energy_above_hull_meV_per_atom": 73, "magnetic_order": "ferromagnetic"}, "notes_on_the_results": {"notes": ["The plasma frequency is 4.42 eV along a, 4.08 along c and 4.01 along b, with a root mean square of 4.17.", "The resistivity times λ is 12.6 × 10⁻¹⁶ Ω m² along a, 14.7 along b and 15.1 along c, with a harmonic mean of 14.1.", "The mean plasma frequency is 3.24 eV for the majority spin and 2.63 eV for the minority spin, which add in squares. In these sums the two spins have 0.22 and 0.11 states per eV and atom, with root-mean-square velocities of 4.56 and 5.15 × 10⁵ m/s. With one relaxation time, the current's spin polarisation is 20%, in favour of the majority spin.", "The remaining notes are on the crystal's structure and ground state.", "Another structure of this formula, one from the Materials Project in space group P4/mbm, lies 54 meV per atom below the crystal."]}, "run_times": {"this_property": ["r²SCAN single point with band energies, 6 runs (5 atoms, 1,536 k-points, spin-polarised): from 9 s (bands at 320 k-points) to 19 s (bands at 537 k-points) on 16 vCPUs, summing to 75 s.", "BoltzTraP2, band interpolation and Boltzmann transport, 3 runs (5 atoms, 7 bands): from 11 s (244 irreducible k-points) to 20 s (1,586 irreducible k-points) on 4 vCPUs (AMD EPYC), summing to 42 s.", "Together these used 23 vCPU-minutes."]}}